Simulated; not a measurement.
{"formula": "Sc3Cu2Ga9", "space_group": "Immm", "property": "relaxed structure and formation energy", "method": {"name": "r²SCAN", "program": "dft", "known_error": "On alloys and other crystals with few anions or none in our tests, it missed measured formation enthalpies by 0.05 eV per atom and volumes by 1.5% on average. Its competing phases and elements may have used any of our builds. Put on one zero, their energies agreed within 0.13 meV per atom in nine of ten, but about one magnetic run in fifty ended in another state."}, "notes": ["A learned potential took the relaxation's first steps, and DFT finished it. No distortion of lower symmetry was looked for, except any that an order of spins or orbitals brings, so the crystal may be unstable against one.", "The hull is built from a list of measured and predicted phases of these elements, in the same method. Most of those were relaxed by a learned potential and then loosely by DFT, which in a few left the potential's cell as it was.", "In our tests the cohesive energies of 22 transition metals missed by 0.4 eV per atom on average, and a compound carries its elements' errors in proportion.", "The states at the Fermi level are averaged over about 0.1 eV.", "A label such as Sc1 counts that element's sites, in the structure's order.", "The formation energy is relative to hcp Sc (ferromagnetic in r²SCAN, unlike the real metal; the moments lower that metal by about 40 meV per Sc atom), fcc Cu and α-Ga.", "Our list of phases has no other structure of this formula, so none was compared."], "values": {"formation_energy_eV_per_atom": -0.439, "energy_above_hull_meV_per_atom": 26, "cohesive_energy_eV_per_atom": 3.68, "band_gap_eV": 0.0, "states_at_fermi_level_per_eV_per_atom": 0.38, "unenhanced_sommerfeld_coefficient_mJ_per_K2_per_mol_of_atoms": 0.9, "density_g_per_cm3": 6.43, "volume_Å3_per_atom": 16.4, "magnetic_order": "none", "dimensions_of_bonding": 3, "is_polar": false, "nearest_neighbours_Å": {"Ga–Ga": 2.44, "Cu–Ga": 2.46, "Sc–Ga": 2.94}, "neighbours": {"Sc1": "12 Ga (8 at 2.99 and 4 at 3.18 Å)", "Sc2": "12 Ga (10 at 2.94 to 3.00 and 2 at 3.50 Å) and 2 Cu at 2.96 Å", "Cu": "8 Ga (2 at 2.46, 4 at 2.55 and 2 at 2.85 Å) and 2 Sc at 2.96 Å", "Ga1": "4 Ga at 2.64 Å, 4 Cu at 2.85 Å and 4 Sc at 2.94 Å [cuboctahedron]", "Ga2": "4 Ga (2 at 2.54, 1 at 2.61 and 1 at 2.64 Å), 2 Cu at 2.55 Å and 4 Sc (2 at 2.98, 1 at 3.18 and 1 at 3.50 Å) [3 more Ga at 3.14 to 3.45 Å]", "Ga3": "4 Ga (1 at 2.44, 2 at 2.54 and 1 at 2.61 Å), 1 Cu at 2.46 Å and 4 Sc (2 at 2.99 and 2 at 3.00 Å)"}, "shortest_distances_of_other_pairs_Å": {"Sc–Sc": 3.72}, "lowest_mixture_of_other_formulas": [{"formula": "ScGa3", "space_group": "Pm-3m", "share_of_atoms": 0.603, "formation_energy_eV_per_atom": -0.513, "structure_is_from": "the Materials Project"}, {"formula": "ScCu6Ga6", "space_group": "Immm", "share_of_atoms": 0.206, "formation_energy_eV_per_atom": -0.277, "structure_is_from": "Alexandria"}, {"formula": "ScCuGa2", "space_group": "Cmcm", "share_of_atoms": 0.191, "formation_energy_eV_per_atom": -0.516, "structure_is_from": "Alexandria"}], "energy_above_that_mixture_meV_per_atom": 26}, "structure": {"cell": {"a": 4.007, "b": 9.767, "c": 11.736}, "sites": [["Sc", "2a", 0, 0, 0], ["Sc", "4i", 0, 0, 0.3168], ["Cu", "4h", 0, 0.2082, 0.5], ["Ga", "2d", 0.5, 0, 0.5], ["Ga", "8l", 0, 0.2828, 0.1336], ["Ga", "8l", 0, 0.3748, 0.3423]], "relaxed_in": "r²SCAN", "before_relaxation": {"source": "a calculated one from the Alexandria database", "space_group": "Immm", "cell": {"a": 4.037, "b": 9.96, "c": 11.789}, "sites": [["Sc", "2a", 0, 0, 0], ["Sc", "4i", 0, 0, 0.3156], ["Cu", "4h", 0, 0.2036, 0.5], ["Ga", "2d", 0.5, 0, 0.5], ["Ga", "8l", 0, 0.2837, 0.136], ["Ga", "8l", 0, 0.3755, 0.3451]]}}, "notes_on_the_results": {"notes": ["No lower state came from starting with parallel or opposed spins."]}, "run_times": {"relaxation_and_ground_state": ["The learned potential PET-MAD, first guess at the structure, which DFT may not use (14 atoms): 10 s on 4 vCPUs (AMD EPYC).", "r²SCAN single point, 10 runs (14 atoms): from 18 s (135 k-points, light settings) to 47 s (135 k-points, spin-polarised, light settings) on 4 vCPUs (Intel Xeon), summing to 4.7 min.", "r²SCAN single point, 5 runs: from 14 s (14 atoms, 375 k-points) to 46 s (28 atoms, 90 k-points, spin-polarised, light settings) on 16 vCPUs (Intel Xeon), summing to 2.3 min.", "r²SCAN relaxation, 2 runs (14 atoms): 12 s (375 k-points, 5 steps) and 21 s (160 k-points, 6 steps) on 16 vCPUs (Intel Xeon).", "r²SCAN single point with band energies (14 atoms, 192 k-points, bands at 204 k-points): 21 s on 16 vCPUs (Intel Xeon).", "Together these used 71 vCPU-minutes."]}}